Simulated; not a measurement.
{"formula": "NpCl4", "space_group": "I4_1/amd", "property": "magnetic ground state among collinear orders", "method": {"name": "r²SCAN+U (U = 1 eV on Np)", "program": "dft", "known_error": "Our tests don't give its error for the magnetic order of a compound of Np or Pu, and it can choose the wrong order, or give one to a crystal that really has none."}, "notes": ["The moments are spins alone, and a site's is that within a sphere whose radius is about 0.4 of its atom's shortest bond.", "The values with spin–orbit coupling rest on a further run, with no atom moved and the spins started along c. All the others leave it out.", "A real form can lie above another if it is made at high pressure or temperature. DFT can also misrank two forms, as r²SCAN puts rutile above anatase, and hcp Co above bcc.", "The moments on neptunium are the spins alone, without the orbital moment, which opposes the spin and is usually as large or larger. The real moments on neptunium, and their order, may be quite different, or they may vanish."], "caution": "Some of these results are doubtful; see the notes after them.", "structure": {"origin_choice": 2, "cell": {"a": 8.326, "c": 7.612}, "sites": [["Np", "4a", 0, 0.75, 0.125], ["Cl", "16h", 0, 0.0623, 0.1934]], "relaxed_in": "r²SCAN+U (U = 1 eV on Np)", "starting_structure": "a measured one from the Crystallography Open Database"}, "values": {"magnetic_order": "ferromagnetic", "kind_of_order_is_decided_in_this_method": true, "net_moment_μB_per_formula_unit": 3.0, "magnetisation_T": 0.27, "site_moments_μB": {"Np": 2.89, "Cl": -0.03}, "with_spin_orbit": {"sizes_of_spin_moments_μB": {"Np": 2.73}, "net_spin_moment_μB_per_formula_unit": 2.86}, "without_it_on_the_same_k_points": {"sizes_of_spin_moments_μB": {"Np": 2.89}, "net_spin_moment_μB_per_formula_unit": 3.0}, "list_of_orders": [{"order": "parallel spins", "energy_meV_per_magnetic_atom": 0}, {"order": "spins opposed in all of the Np–Np pairs at 4.54 Å, none at 4.57 Å and none at 4.63 Å", "energy_meV_per_magnetic_atom": 0.8}, {"order": "spins opposed in half of the Np–Np pairs at 4.54 Å, 1/4 at 4.57 Å and none at 4.63 Å", "energy_meV_per_magnetic_atom": 1.2}, {"order": "spins opposed in none of the Np–Np pairs at 4.54 Å, none at 4.57 Å and all at 4.63 Å", "energy_meV_per_magnetic_atom": 1.2}]}, "ground_state": {"method": "r²SCAN+U", "program": "dft", "energy_above_hull_meV_per_atom": 7}, "notes_on_the_results": {"notes": ["By their coarse meshes of k-points, the list's energies can be several meV off.", "The crystal lies 7 meV per atom above another structure of this formula, one built by analogy with a form of UBr₄, in space group C2/m.", "This is the lowest state found from 14 collinear starts. The list's distances and energies, per Np, are from rougher runs with fewer k-points, on the structure relaxed from parallel spins. With the full k-points, and relaxed only where that promised a gain, the best other state lies 0.8 meV per Np higher. The list leaves out further states, from +1.6 up.", "An order of the f orbitals strains the crystal by up to 0.3% and shifts atoms by up to 0.06 Å, which is averaged out in the structure that is given. Before that averaging, Np has 8 Cl at 2.65 to 2.92 Å.", "The electrons with a U may settle in several states, and this is the lowest that a search found in this cell. The orbitals with a U have less symmetry than the starting structure, and the atoms were free to follow. A run that starts from free atoms' orbitals, with high parallel spins, ends instead in another insulating state. That lies 49 meV per atom above the lowest state that a search of the orbitals finds, with both on a starting guess that a learned potential had relaxed and DFT hadn't."]}}